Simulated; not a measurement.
{"formula": "K3HCl2", "space_group": "Immm", "property": "relaxed structure and formation energy", "method": {"name": "r²SCAN+rVV10", "program": "dft"}, "notes": ["A learned potential took the relaxation's first steps, and DFT finished it. No distortion of lower symmetry was looked for, except any that an order of spins or orbitals brings, so the crystal may be unstable against one.", "The hull is built from a list of measured and predicted phases of these elements, in the same method. Most of those were relaxed by a learned potential and then loosely by DFT, which in a few left the potential's cell as it was.", "A label such as K1 counts that element's sites, in the structure's order.", "The formation energy is relative to bcc K, H₂ molecules and Cl₂ molecules.", "Our list of phases has no other structure of this formula, so none was compared.", "The gap in r²SCAN+rVV10 is typically 20 to 30% too narrow, by our tests."], "structure": {"cell": {"a": 4.267, "b": 6.137, "c": 12.896}, "sites": [["K", "2a", 0, 0, 0], ["K", "4i", 0, 0, 0.3474], ["H", "2d", 0.5, 0, 0.5], ["Cl", "4j", 0.5, 0, 0.1704]], "relaxed_in": "r²SCAN+rVV10", "before_relaxation": {"source": "a calculated one from the Alexandria database", "space_group": "Immm", "cell": {"a": 4.344, "b": 6.255, "c": 13.131}, "sites": [["K", "2a", 0, 0, 0], ["K", "4i", 0, 0, 0.3472], ["H", "2d", 0.5, 0, 0.5], ["Cl", "4j", 0.5, 0, 0.1692]]}}, "values": {"formation_energy_eV_per_atom": -1.612, "energy_above_hull_meV_per_atom": 16, "cohesive_energy_eV_per_atom": 2.9, "band_gap_eV": 4.54, "gap_is_direct": false, "least_direct_gap_eV": 4.8, "density_g_per_cm3": 1.86, "volume_Å3_per_atom": 28.14, "magnetic_order": "none", "dimensions_of_bonding": 3, "is_polar": false, "nearest_neighbours_Å": {"K–H": 2.9, "K–Cl": 3.06}, "neighbours": {"K1": "4 Cl at 3.06 Å and 2 H at 3.07 Å [KCl₄H₂ octahedron]", "K2": "2 H at 2.90 Å and 4 Cl (2 at 3.08 and 2 at 3.12 Å) [KH₂Cl₄ octahedron, uneven bonds, angles 86 to 95°]", "H": "6 K (4 at 2.90 and 2 at 3.07 Å)", "Cl": "6 K (2 at 3.06, 2 at 3.08 and 2 at 3.12 Å)"}, "shortest_distances_of_other_pairs_Å": {"K–K": 3.94}, "lowest_mixture_of_other_formulas": [{"formula": "KCl", "space_group": "Fm-3m", "share_of_atoms": 0.667, "formation_energy_eV_per_atom": -2.288, "structure_is_from": "the Materials Project"}, {"formula": "KH", "space_group": "Fm-3m", "share_of_atoms": 0.333, "formation_energy_eV_per_atom": -0.309, "structure_is_from": "the Materials Project"}], "energy_above_that_mixture_meV_per_atom": 16}, "notes_on_the_results": {"notes": ["The relaxed crystal is itself among the listed phases, one from Alexandria.", "No moments survive from a start with parallel spins.", "The band gap is indirect, from the zone-boundary point k = (0.5, 0.5, 0.5) to the zone-boundary point k = (0, 0.5, 0.5). The least direct gap lies at the zone-boundary point k = (0, 0.5, 0.5). Here k is in the reciprocal axes of the conventional cell."], "on_the_method": {"known_error": "On compounds with a large volume per atom in our tests, it missed measured formation enthalpies by 0.06 eV per atom and volumes by 1.7% on average. Its competing phases and elements may have used any of our builds. Put on one zero, their energies agreed within 0.13 meV per atom in nine of ten, but about one magnetic run in fifty ended in another state."}}, "run_times": {"relaxation_and_ground_state": ["The learned potential PET-MAD, first guess at the structure, which DFT may not use (6 atoms): 9 s on 4 vCPUs (AMD EPYC).", "r²SCAN+rVV10 single point (6 atoms, 48 k-points, spin-polarised): 10 s on 4 vCPUs (Intel Xeon).", "r²SCAN+rVV10 relaxation (6 atoms, 48 k-points, 7 steps): 14 s on 4 vCPUs (Intel Xeon).", "r²SCAN+rVV10 relaxation (6 atoms, 240 k-points, 2 steps): 7 s on 16 vCPUs (Intel Xeon).", "r²SCAN+rVV10 single point with band energies, 2 runs (6 atoms, 72 k-points): 11 s (bands at 25 k-points) and 14 s (bands at 80 k-points) on 4 vCPUs (Intel Xeon).", "Together these used 5.7 vCPU-minutes."]}}